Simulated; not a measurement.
{"formula": "KGdS2", "space_group": "R-3m", "property": "refractive index and optical absorption", "method": {"name": "r²SCAN+rVV10 by independent particles, moved to HSE06's gap, without excitons, local fields, phonons or spin–orbit coupling", "program": "dft", "known_error": "We have no test on magnets, and in our tests on 54 other crystals with direct gaps over 1.2 eV, it missed the refractive index measured below the gap by 3% on average."}, "notes": ["In a magnet one shift for all transitions is crude, and those within an ion's own shell, which colour many such crystals, are missing. r²SCAN+rVV10 misplaces the f levels of Gd, so the transitions from or to them are unreliable.", "The onsets share the error of HSE06's gap. In our tests on 150 semiconductors to which it gave 1 to 4 eV, HSE06 missed the measured gap by 0.3 eV on average, and was up to about 1 eV too narrow in ionic ones.", "The remaining notes are on the crystal's structure and ground state.", "The gap in r²SCAN+rVV10 is typically 20 to 30% too narrow, by our tests.", "r²SCAN+rVV10 can choose the wrong magnetic order, or give one to a crystal that really has none."], "caution": "Some of these results are doubtful; see the notes after them.", "values": {"refractive_index_at_long_wavelengths": 2.18, "electronic_permittivity": 4.76, "refractive_index_at_589_nm": 2.29, "refractive_index_at_589_nm_by_polarisation": {"across c": 2.34, "along c": 2.19}, "birefringence_at_long_wavelengths": 0.115, "birefringence_at_589_nm": 0.148, "abbe_number": 14, "onset_of_direct_absorption_at_1_per_μm_eV": 3.57, "onset_above_band_gap_eV": 0.33, "onset_of_direct_absorption_at_10_per_μm_eV": 3.88, "direct_absorption_at_589_nm_per_μm": 0, "efficiency_of_an_ideal_solar_cell_0.5_μm_thick_by_direct_absorption_percent": 1.3}, "structure": {"cell": {"a": 4.07, "c": 21.799}, "sites": [["K", "3a", 0, 0, 0], ["Gd", "3b", 0, 0, 0.5], ["S", "6c", 0, 0, 0.2353]], "relaxed_in": "r²SCAN+rVV10", "starting_structure": "a measured one from the Crystallography Open Database"}, "measured": ["The measured optical gap is 3.76 eV, at room temperature, from photoluminescence excitation spectra, on an Eu-doped single crystal, taken here to be of the form with space group R-3m (Jarý et al., Materials, 2015).", "A measured optical gap includes the effect of vibrations, which usually narrow it, by as much as 1 eV in the widest gaps. The exciton's binding lowers it too, and only some calculations include that. It can lie above a calculated one where the gap is indirect or forbidden, or where it is read from a Tauc plot, which depends on the kind of transition that is assumed."], "ground_state": {"method": "r²SCAN+rVV10", "program": "dft", "energy_above_hull_meV_per_atom": 0, "magnetic_order": "antiferromagnetic"}, "notes_on_the_results": {"notes": ["Every transition is moved up by 0.59 eV, which makes the least direct gap 3.24 eV, as in HSE06. That is also its band gap.", "The transition across r²SCAN+rVV10's least direct gap is weak: its Kane energy 2|p|²/m is 0.25 eV, as a mean over polarisations (0.37 across c and 0.02 along c). That is summed over the 2 transitions within about 0.03 eV of the lowest. The first transition at that point whose mean Kane energy is 1 eV or more lies 0.59 eV higher.", "Direct absorption that is under 1 per μm, but can still matter in a thick piece, begins at the least direct gap of 3.24 eV.", "Some polarisation reaches 1 per μm at 3.38 eV, and at 3.84 eV all of them do, a spread of 0.46 eV. By axis, it is first reached at 3.53 eV across c and 3.64 eV along c.", "Up to 10 eV, the mean ε₂, smoothed, has peaks of 5.7 at 4.7 eV and 7.0 at 7.2 eV.", "The order of its spins splits polarisations that the given structure makes alike, so the spread of the onsets is unsure, and the birefringence may owe something to that order.", "The remaining notes are on the crystal's structure and ground state.", "An estimate puts this formula's other structure higher. It rests on a stored DFT result in the DFT code's r²SCAN, shifted by a fit to the scale of the DFT code's r²SCAN+rVV10. Only the shift depends on a structure that a learned potential relaxed."]}, "run_times": {"this_property": ["HSE06 single point with band energies (8 atoms, 45 k-points, bands at 7 k-points, spin-polarised): 19 s on 16 vCPUs (AMD EPYC).", "r²SCAN+rVV10 single point with independent-particle optics, 2 runs (8 atoms, 200 k-points, spin-polarised): 20 s (1 k-point for the optics, 41 empty bands) and 3.1 min (63 empty bands) on 16 vCPUs (AMD EPYC).", "Together these used 61 vCPU-minutes."]}}